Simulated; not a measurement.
{"formula": "Cu3PSe3S", "space_group": "Cm", "property": "surface energy and band edges", "of": {"face": "(1 1 0)", "terminations": ["half a plane of Cu, with Se at 0.59 Å, Cu at 1.18 Å and S at 1.79 Å beneath it as cut", "half a plane of Cu, with Se at 0.75 Å beneath it as cut"]}, "method": {"name": "r²SCAN on a slab, with HSE06 for the band edges that are marked so", "program": "dft", "known_error": "In our tests on ten faces, ionisation energies were on average 0.4 eV off in HSE06 and 0.8 in r²SCAN, and up to 1.1 and 1.7 too low (MgO), and seven faces' affinities 0.3 and 0.4 eV off on average, and up to 0.9 and 1.2; the surface energy is untested."}, "notes": ["The cut leaves half of one plane on each side, and a face that ends in a whole plane can have very different values.", "The cut breaks 10.8 Cu–Se (2.39 to 2.45 Å) and 1.5 Cu–S (2.30 Å) bonds per nm², for the two new faces together.", "The slab's two sides differ, so its energy and stress are their means, and any pair of numbers is in the order of the terminations.", "The slab is bare and stoichiometric. A learned potential (PET-OMat) chose its cut and starting positions, from which r²SCAN relaxed it, with its middle held. A reconstruction may have been missed.", "The remaining notes are on the crystal's structure and ground state.", "r²SCAN puts Cu's and Ag's filled d levels too high, so such a compound's gap is typically 0.6 to 1.1 eV too narrow, and can close."], "caution": "Some of these results are doubtful; see the notes after them.", "structure": {"cell": {"a": 7.631, "b": 7.695, "c": 6.525, "beta": 125.21}, "sites": [["Cu", "2a", 0, 0, 0], ["Cu", "4b", 0.0215, 0.2646, 0.5257], ["P", "2a", 0.5215, 0, 0.0083], ["Se", "2a", 0.1551, 0, 0.7593], ["Se", "4b", 0.1388, 0.2603, 0.2568], ["S", "2a", 0.6315, 0, 0.7748]], "relaxed_in": "r²SCAN", "starting_structure": "a calculated one from the Open Quantum Materials Database", "slab": {"atoms": 80, "thickness_A": 24.2, "surface_cell": {"a": 6.52, "b": 10.13, "gamma": 102.1}}}, "values": {"mean_surface_energy_J_per_m2": 0.33, "ionisation_energy_eV": [4.62, 4.66], "electron_affinity_eV": [4.18, 4.22], "ionisation_energy_hse06_eV": [5.07, 5.08], "electron_affinity_hse06_eV": [3.94, 3.95], "mean_tensile_surface_stress_averaged_over_directions_N_per_m": -0.2, "outer_atoms_move_out_from_slab_middle_A": [{"Cu": -0.97}, {"Cu": -1.19}]}, "ground_state": {"method": "r²SCAN", "program": "dft", "energy_above_hull_meV_per_atom": 11, "magnetic_order": "none"}, "notes_on_the_results": {"notes": ["Relaxing moves Cu atoms by up to 1.3 Å, so the values are of a face that has rearranged, and may no longer end as it was cut.", "The remaining notes are on the crystal's structure and ground state.", "The crystal lies 11 meV per atom above another structure of this formula, one from our own calculations in space group Pmn2_1."]}, "run_times": {"this_property": ["The learned potential PET-OMat, first guess at the structure, which DFT may not use (8 atoms): 16 s on 4 vCPUs (AMD EPYC).", "The learned potential PET-OMat, screening and relaxations of candidate slabs, 3 runs (at most 128 atoms): from 45 s (1 face) to 2.8 min (14 faces) on 16 vCPUs, summing to 4.7 min.", "r²SCAN single point, 23 runs: from 22 s (16 atoms, 105 k-points) to 7.5 min (80 atoms, 48 k-points, cell with vacuum) on 16 vCPUs, summing to 46 min.", "r²SCAN single point, 5 runs: from 32 s (24 atoms, 9 k-points, cell with vacuum) to 79 s (16 atoms, 108 k-points) on 4 vCPUs (AMD EPYC), summing to 4.0 min.", "r²SCAN relaxation in a fixed cell, 10 runs (cell with vacuum): from 42 s (24 atoms, 16 k-points, 5 steps) to 5.8 min (80 atoms, 20 k-points, 6 steps) on 16 vCPUs (AMD EPYC), summing to 22 min.", "HSE06 single point with band energies (8 atoms, 100 k-points, bands at 3 k-points): 33 s on 16 vCPUs (AMD EPYC).", "r²SCAN single point with band energies, 2 runs (8 atoms, bands at 1 k-point): 13 s (100 k-points) and 24 s (128 k-points) on 4 vCPUs (AMD EPYC).", "r²SCAN single point with band energies, 2 runs (cell with vacuum): 1.7 min (32 atoms, 36 k-points, bands at 38 k-points) and 4.5 min (80 atoms, 15 k-points, bands at 17 k-points) on 16 vCPUs (AMD EPYC).", "HSE06 single point, 4 runs (cell with vacuum): from 6.9 min (24 atoms, 9 k-points) to 91 min (48 atoms, 6 k-points) on 16 vCPUs (AMD EPYC), summing to 3.4 h.", "Together these used 76 vCPU-hours.", "These runs were for 5 cuts of its faces together."]}}